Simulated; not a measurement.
{"material": "LaNi₃ on InAlAs₂(001)", "family": "metallic compounds on III–V and II–VI semiconductors", "design": {"semiconductor": "InAlAs2", "face": "(001)", "contact": "LaNi3"}, "name": "LaNi₃ on InAlAs₂(001)", "semiconductor": "InAlAs2", "semiconductor_face": "(001)", "contact": "LaNi3", "contact_structure": "relaxed from COD 1539220", "contact_space_group": "R-3m", "spin": "none, so any magnetic order is left out", "terminating_element": null, "segregated_element": null, "method": "Periodic cells of alternating semiconductor and contact, each with two interfaces and its own orientation of the contact, which takes the strain. The learned potential PET-MAD chose each cell's endings and arrangement. Our DFT code then relaxed all but the semiconductor's middle in r²SCAN (PAW, 480 eV). A barrier joins r²SCAN's Fermi level to the bulk's HSE06 band edges through the electrostatic potential in that middle, with spin–orbit coupling in the valence edge. It and the interface energy are means of the cell's two interfaces. The interface energy is against the bulk semiconductor and the strained contact, whose strain energy is the learned potential's, at the chemical potentials given, which are in the middle of any range that is left free, and against the pure element for any added atoms. That with no reservoir has each cell at the potentials that favour it least, of those that the two crystals allow with the difference between the two mixed elements held as given. A relaxation has settled once its forces are under 0.12 eV/Å and the next step promises under 0.03 eV, or once they are under 0.35 eV/Å and two steps have gained under 0.03 eV.", "check_against_measurements": {"summary": "This method failed its comparison with measurements on such contacts. Against 47 published barriers of cleanly laid contacts on III–V crystals, nearly all pure metals and two on an antimony-covered face, it was 0.30 eV off (root mean square), and 0.19 eV too low on average. The difference between two contacts on one crystal was 0.22 eV off, which is worse than the 0.17 eV of predicting none, though the difference between two semiconductors under one metal did beat that. These compounds, the ordered alloys and interface energies are unchecked. So these values are this method's, and aren't known to be a real contact's.", "properties": {}}, "notes": ["arsenic's chemical potential is against its layers as r²SCAN relaxed them, which lie much further apart than in grey arsenic", "every interface is clean and at 0 K; the search lets the outer 3 to 4 Å of each crystal mix, which for a reactive metal can take up most or all of the contact, as that may be only 11 Å thick", "the search is short and can miss the lowest arrangement, and the barriers have no image lowering or band bending", "the k-mesh is shifted to leave out the zone's centre, so states at a band's very edge aren't sampled; a negative barrier means that the Fermi level lies in the band, and its size is rough", "VASP supplied the band edges' small steps from the k-mesh to the true extrema, and the spin–orbit shift", "the two mixed elements' chemical potentials differ as the energies of formation of InAs and AlAs do, or as nearly as the contact allows", "InAlAs₂ is an ordered crystal, which stands for the alloy with equal parts"], "caution": "Some of these results are doubtful; see the notes after them.", "electron_barrier_eV": 0.13, "hole_barrier_eV": 1.23, "hse06_band_gap_eV": 1.36, "interface_energy_J_per_m2": -0.98, "interface_energy_with_no_reservoir_J_per_m2": -0.4, "values_are": "means over the cells", "cells_without_a_result": 0, "barrier_standard_error_eV": 0.33, "barrier_standard_error_is": "from the difference between a cell's two interfaces", "chemical_potentials_against_the_elements_eV": {"In": -0.37, "Al": -0.85, "As": -0.37, "La": -0.52, "Ni": -0.17}, "cells": [{"contact_face": "(0001)", "contact_strains_percent": [-0.5, -4.3], "area_angstrom2": 103.6, "formula": "Al23As54In24La41Ni95", "electron_barrier_eV": 0.13, "hole_barrier_eV": 1.23, "interface_energy_J_per_m2": -0.98, "rough_electron_barriers_at_the_semiconductors_upper_and_lower_faces_from_the_field_in_its_middle_eV": [-0.21, 0.46], "depth_of_the_deepest_atom_whose_bonding_differs_from_the_bulks_angstrom": 3.5, "k_mesh": [4, 2, 1], "largest_force_eV_per_angstrom": 0.104, "relaxation_settled": true, "thickest_mixed_layer_angstrom": 4.6, "contact_atoms": 136, "contact_atoms_over_3.6_angstrom_from_the_semiconductors": 99, "structure_from_the_learned_potential": {"lattice_angstrom": [[-8.311, 0.0, 0.0], [-4.156, -12.467, 0.0], [-0.141, -3.149, 45.945]], "species": ["Ni", "Ni", "Ni", "Ni", "Ni", "Ni", "Ni", "Ni", "Ni", "Ni", "Ni", "Ni", "Ni", "Ni", "Ni", "As", "La", "La", "La", "La", "Ni", "Ni", "Ni", "La", "Ni", "Ni", "La", "As", "As", "As", "As", "As", "La", "La", "As", "La", "La", "La", "In", "In", "As", "As", "In", "In", "As", "As", "As", "In", "In", "As", "Al", "Al", "Al", "Al", "Al", "Al", "As", "As", "As", "As", "As", "As", "In", "In", "In", "In", "In", "In", "As", "As", "As", "As", "As", "As", "Al", "Al", "Al", "Al", "Al", "Al", "As", "As", "As", "As", "As", "As", "In", "In", "In", "In", "In", "In", "As", "As", "As", "As", "As", "As", "Al", "Al", "Al", "Al", "Al", "Al", "As", "As", "As", "As", "As", "As", "In", "In", "In", "In", "In", "In", "As", "As", "As", "As", "As", "As", "La", "Al", "Al", "Al", "Al", "La", "As", "As", "As", "As", "As", "La", "La", "La", "Al", "Ni", "Ni", "Ni", "Ni", "La", "Ni", "La", "La", "La", "La", "Ni", "Ni", "Ni", "Ni", "Ni", "Ni", "Ni", "Ni", "Ni", "Ni", "Ni", "Ni", "Ni", "Ni", "Ni", "Ni", "Ni", "Ni", "Ni", "Ni", "La", "La", "La", "La", "La", "Ni", "Ni", "Ni", "Ni", "Ni", "Ni", "Ni", "Ni", "Ni", "Ni", "Ni", "Ni", "Ni", "Ni", "Ni", "Ni", "Ni", "Ni", "Ni", "Ni", "La", "La", "La", "La", "La", "Ni", "Ni", "Ni", "Ni", "Ni", "La", "La", "La", "La", "La", "Ni", "Ni", "Ni", "Ni", "Ni", "Ni", "Ni", "Ni", "Ni", "Ni", "Ni", "Ni", "Ni", "Ni", "Ni", "Ni", "Ni", "Ni", "Ni", "Ni", "La", "La", "La", "La", "La", "Ni", "Ni", "Ni", "Ni", "Ni"], "cartesian_positions_angstrom": [[-7.862, -5.4, -17.481], [-5.8, -1.495, -17.419], [-7.868, -2.801, -17.39], [-7.883, -7.885, -17.318], [-1.686, -4.153, -17.292], [-12.018, -12.824, -17.322], [-7.911, -10.383, -17.283], [-5.804, -11.615, -17.262], [-3.789, -10.367, -17.278], [-3.708, -2.876, -17.287], [-7.889, -12.844, -17.232], [-10.006, -9.155, -17.28], [-3.779, -7.877, -17.252], [-5.814, -6.651, -17.287], [-3.701, -5.384, -17.18], [-8.419, -4.198, -15.59], [-6.338, -9.164, -15.289], [-9.923, -11.348, -15.359], [-9.813, -7.127, -15.489], [-1.645, -1.571, -15.447], [-4.367, -11.665, -15.27], [-7.26, -6.218, -15.352], [-7.033, -11.681, -15.232], [-5.611, -2.743, -15.296], [-2.582, -4.32, -14.984], [-3.567, -9.206, -15.266], [-4.803, -6.081, -14.735], [-7.449, -0.887, -13.58], [-7.5, -6.976, -13.138], [-7.83, -11.202, -13.068], [-3.234, -2.932, -13.153], [-3.357, -8.53, -13.083], [-4.876, -11.182, -12.396], [-8.145, -3.986, -12.625], [-5.175, -4.108, -12.202], [-8.903, -8.933, -11.459], [-5.097, -0.962, -11.536], [-5.266, -7.006, -10.974], [-1.992, -1.414, -10.43], [-2.481, -5.825, -12.592], [-12.267, -12.091, -9.596], [-8.874, -3.557, -9.701], [-5.925, -9.884, -9.407], [-11.274, -9.572, -9.297], [-7.916, -6.788, -8.855], [-8.433, -10.562, -8.735], [-4.341, -2.082, -8.71], [-7.007, -2.159, -8.288], [-1.945, -5.954, -9.792], [-4.212, -6.009, -8.47], [-8.389, -8.546, -7.248], [-8.348, -4.693, -7.478], [-4.292, -8.152, -7.277], [-4.118, -4.024, -7.172], [-4.172, -0.067, -7.314], [0.038, -0.071, -7.177], [-10.481, -8.33, -5.93], [-1.986, -4.17, -5.944], [-6.317, -8.336, -5.882], [-6.297, -4.152, -5.976], [-10.347, -12.422, -5.87], [-6.241, -12.474, -5.953], [-10.389, -10.389, -4.298], [-2.078, -6.233, -4.298], [-6.233, -10.389, -4.298], [-6.233, -6.233, -4.298], [-6.233, -2.078, -4.298], [-2.078, -2.078, -4.298], [-8.311, -10.389, -2.695], [-8.311, -6.233, -2.695], [-4.156, -10.389, -2.695], [-4.156, -6.233, -2.695], [-4.156, -2.078, -2.695], [-8.311, -2.078, -2.695], [-8.311, -8.311, -1.348], [-8.311, -4.156, -1.348], [-4.156, -8.311, -1.348], [-4.156, -4.156, -1.348], [-4.156, 0.0, -1.348], [0.0, 0.0, -1.348], [-10.389, -8.311, 0.0], [-2.078, -4.156, 0.0], [-6.233, -8.311, 0.0], [-6.233, -4.156, 0.0], [-10.389, -12.467, 0.0], [-6.233, -12.467, 0.0], [-10.389, -10.389, 1.603], [-2.078, -6.233, 1.603], [-6.233, -10.389, 1.603], [-6.233, -6.233, 1.603], [-6.233, -2.078, 1.603], [-2.078, -2.078, 1.603], [-8.311, -10.389, 3.206], [-8.311, -6.233, 3.206], [-4.156, -10.389, 3.206], [-4.156, -6.233, 3.206], [-4.156, -2.078, 3.206], [-8.311, -2.078, 3.206], [-8.311, -8.311, 4.554], [-8.311, -4.156, 4.554], [-4.156, -8.311, 4.554], [-4.156, -4.156, 4.554], [-4.156, 0.0, 4.554], [0.0, 0.0, 4.554], [-10.397, -8.286, 5.913], [-2.076, -4.258, 5.891], [-6.226, -8.181, 5.874], [-6.243, -4.165, 5.944], [-10.399, -12.506, 5.933], [-6.216, -12.52, 5.998], [-6.105, -10.239, 7.356], [-10.408, -10.379, 7.436], [-2.128, -2.286, 7.511], [-2.102, -6.262, 7.566], [-6.201, -2.11, 7.551], [-6.233, -6.199, 7.592], [-8.273, -10.486, 8.968], [-4.152, -6.128, 9.192], [-8.34, -6.38, 9.202], [-8.286, -2.117, 9.251], [-4.213, -2.048, 9.277], [-4.068, -10.338, 9.224], [-6.136, -12.431, 9.708], [-8.341, -4.239, 10.417], [-8.201, -8.587, 10.404], [-4.057, -8.212, 10.444], [-4.277, -4.118, 10.64], [-9.748, -12.148, 11.207], [-6.148, -8.145, 11.848], [-10.293, -8.868, 11.857], [-2.162, -4.318, 11.973], [-6.345, -4.005, 12.041], [-7.008, -12.408, 12.427], [-8.498, -6.513, 12.714], [-8.702, -1.971, 12.7], [-4.562, -10.25, 13.069], [-5.907, -2.094, 14.078], [-10.304, -9.365, 14.132], [-4.426, -0.161, 14.168], [-6.064, -7.649, 14.162], [-9.842, -4.704, 14.244], [-3.469, -6.821, 14.294], [-5.889, -12.337, 14.402], [-7.687, -9.891, 14.406], [-3.004, -2.502, 14.607], [-6.963, -4.856, 14.914], [-11.334, -12.097, 14.956], [-7.293, -2.292, 16.12], [-11.505, -9.664, 16.173], [-9.36, -6.036, 16.17], [-7.33, -7.342, 16.183], [-5.272, -8.582, 16.18], [-9.462, -8.437, 16.187], [-5.146, -3.507, 16.209], [-3.109, -4.807, 16.241], [-9.376, -10.979, 16.274], [-5.254, -10.993, 16.272], [-7.301, -12.28, 16.297], [-5.179, -1.066, 16.285], [-9.308, -3.559, 16.297], [-1.034, -1.061, 16.325], [-5.181, -6.114, 16.332], [-8.675, -12.277, 18.284], [-4.51, -9.759, 18.245], [-8.662, -7.254, 18.221], [-4.48, -4.732, 18.239], [-8.569, -2.31, 18.257], [-3.102, -2.286, 18.226], [-11.456, -12.249, 18.312], [-7.338, -9.785, 18.153], [-3.161, -7.266, 18.13], [-7.273, -4.813, 18.296], [-10.146, -9.728, 18.254], [-5.995, -7.378, 18.267], [-1.74, -4.817, 18.274], [-5.965, -2.301, 18.263], [-5.928, -12.25, 18.314], [-9.389, -11.013, 20.265], [-5.23, -8.538, 20.264], [-9.376, -6.044, 20.27], [-5.213, -3.543, 20.269], [-1.055, -1.056, 20.279], [-5.223, -1.05, 20.278], [-5.223, -11.011, 20.287], [-9.386, -8.517, 20.241], [-5.221, -6.039, 20.23], [-9.364, -3.542, 20.267], [-7.309, -12.266, 20.306], [-11.469, -9.767, 20.297], [-7.314, -7.289, 20.296], [-3.142, -4.788, 20.277], [-7.293, -2.3, 20.328], [-3.141, -2.291, 21.697], [-11.465, -12.268, 21.736], [-7.31, -9.774, 21.675], [-3.157, -7.279, 21.654], [-7.295, -4.796, 21.72], [-8.709, -12.268, 22.456], [-4.545, -9.772, 22.458], [-8.706, -7.286, 22.449], [-4.541, -4.792, 22.441], [-8.704, -2.291, 22.46], [-10.102, -9.767, 23.228], [-5.938, -7.292, 23.248], [-1.794, -4.793, 23.226], [-5.933, -2.295, 23.246], [-5.952, -12.261, 23.257], [-10.106, -12.265, 24.627], [-5.935, -9.776, 24.608], [-10.117, -7.284, 24.582], [-5.937, -4.787, 24.614], [-1.792, -2.29, 24.614], [-3.873, -1.044, 24.665], [-3.874, -11.009, 24.667], [-8.025, -8.524, 24.638], [-3.879, -6.036, 24.631], [-8.03, -3.526, 24.605], [-8.032, -11.036, 24.631], [-3.878, -8.534, 24.645], [-8.024, -6.038, 24.619], [-3.866, -3.546, 24.634], [-8.032, -1.046, 24.651], [-3.133, -2.328, 26.634], [-11.487, -12.275, 26.635], [-7.28, -9.815, 26.571], [-3.16, -7.293, 26.614], [-7.341, -4.74, 26.57], [-1.793, -4.788, 26.749], [-5.935, -2.271, 26.744], [-5.946, -12.28, 26.801], [-10.116, -9.778, 26.738], [-5.952, -7.266, 26.839], [-8.755, -12.259, 26.661], [-4.582, -9.733, 26.682], [-8.801, -7.259, 26.587], [-4.517, -4.783, 26.631], [-8.745, -2.306, 26.63]]}, "structure_relaxed_in_r2scan": {"lattice_angstrom": [[-8.311, 0.0, 0.0], [-4.156, -12.467, 0.0], [-0.157, -3.155, 46.054]], "species": ["Ni", "Ni", "Ni", "Ni", "Ni", "Ni", "Ni", "Ni", "Ni", "Ni", "Ni", "Ni", "Ni", "Ni", "Ni", "As", "La", "La", "La", "La", "Ni", "Ni", "Ni", "La", "Ni", "Ni", "La", "As", "As", "As", "As", "As", "La", "La", "As", "La", "La", "La", "In", "In", "As", "As", "In", "In", "As", "As", "As", "In", "In", "As", "Al", "Al", "Al", "Al", "Al", "Al", "As", "As", "As", "As", "As", "As", "In", "In", "In", "In", "In", "In", "As", "As", "As", "As", "As", "As", "Al", "Al", "Al", "Al", "Al", "Al", "As", "As", "As", "As", "As", "As", "In", "In", "In", "In", "In", "In", "As", "As", "As", "As", "As", "As", "Al", "Al", "Al", "Al", "Al", "Al", "As", "As", "As", "As", "As", "As", "In", "In", "In", "In", "In", "In", "As", "As", "As", "As", "As", "As", "La", "Al", "Al", "Al", "Al", "La", "As", "As", "As", "As", "As", "La", "La", "La", "Al", "Ni", "Ni", "Ni", "Ni", "La", "Ni", "La", "La", "La", "La", "Ni", "Ni", "Ni", "Ni", "Ni", "Ni", "Ni", "Ni", "Ni", "Ni", "Ni", "Ni", "Ni", "Ni", "Ni", "Ni", "Ni", "Ni", "Ni", "Ni", "La", "La", "La", "La", "La", "Ni", "Ni", "Ni", "Ni", "Ni", "Ni", "Ni", "Ni", "Ni", "Ni", "Ni", "Ni", "Ni", "Ni", "Ni", "Ni", "Ni", "Ni", "Ni", "Ni", "La", "La", "La", "La", "La", "Ni", "Ni", "Ni", "Ni", "Ni", "La", "La", "La", "La", "La", "Ni", "Ni", "Ni", "Ni", "Ni", "Ni", "Ni", "Ni", "Ni", "Ni", "Ni", "Ni", "Ni", "Ni", "Ni", "Ni", "Ni", "Ni", "Ni", "Ni", "La", "La", "La", "La", "La", "Ni", "Ni", "Ni", "Ni", "Ni"], "cartesian_positions_angstrom": [[-7.846, -5.376, -17.491], [-5.798, -1.502, -17.456], [-7.885, -2.778, -17.431], [-7.876, -7.87, -17.364], [-1.684, -4.154, -17.373], [-12.023, -12.804, -17.383], [-7.901, -10.367, -17.329], [-5.806, -11.597, -17.29], [-3.787, -10.365, -17.31], [-3.708, -2.872, -17.324], [-7.888, -12.832, -17.308], [-10.003, -9.153, -17.329], [-3.788, -7.888, -17.306], [-5.807, -6.629, -17.312], [-3.705, -5.382, -17.246], [-8.481, -4.175, -15.62], [-6.288, -9.132, -15.272], [-9.942, -11.397, -15.4], [-9.812, -7.124, -15.553], [-1.697, -1.527, -15.472], [-4.36, -11.699, -15.288], [-7.25, -6.206, -15.367], [-7.094, -11.623, -15.3], [-5.697, -2.792, -15.321], [-2.673, -4.22, -15.133], [-3.5, -9.204, -15.304], [-4.736, -6.029, -14.738], [-7.467, -0.86, -13.595], [-7.623, -6.957, -13.154], [-7.849, -11.164, -13.136], [-3.299, -2.966, -13.209], [-3.476, -8.569, -13.094], [-4.952, -11.232, -12.322], [-8.287, -3.902, -12.666], [-5.275, -4.094, -12.284], [-8.882, -9.01, -11.442], [-5.052, -1.018, -11.605], [-5.363, -6.907, -11.018], [-1.986, -1.412, -10.384], [-2.28, -6.102, -12.586], [-12.207, -12.057, -9.59], [-8.889, -3.59, -9.683], [-5.88, -9.847, -9.352], [-11.248, -9.517, -9.293], [-7.911, -6.771, -8.796], [-8.397, -10.553, -8.699], [-4.315, -2.091, -8.712], [-6.988, -2.175, -8.317], [-1.968, -6.073, -9.78], [-4.244, -6.049, -8.448], [-8.371, -8.557, -7.233], [-8.396, -4.681, -7.474], [-4.285, -8.185, -7.254], [-4.146, -4.043, -7.182], [-4.156, -0.074, -7.302], [0.071, -0.117, -7.196], [-10.465, -8.326, -5.903], [-2.017, -4.164, -5.922], [-6.308, -8.33, -5.845], [-6.328, -4.155, -5.957], [-10.335, -12.427, -5.854], [-6.212, -12.479, -5.943], [-10.389, -10.389, -4.298], [-2.078, -6.233, -4.298], [-6.233, -10.389, -4.298], [-6.233, -6.233, -4.298], [-6.233, -2.078, -4.298], [-2.078, -2.078, -4.298], [-8.311, -10.389, -2.695], [-8.311, -6.233, -2.695], [-4.156, -10.389, -2.695], [-4.156, -6.233, -2.695], [-4.156, -2.078, -2.695], [-8.311, -2.078, -2.695], [-8.311, -8.311, -1.348], [-8.311, -4.156, -1.348], [-4.156, -8.311, -1.348], [-4.156, -4.156, -1.348], [-4.156, 0.0, -1.348], [0.0, 0.0, -1.348], [-10.389, -8.311, 0.0], [-2.078, -4.156, 0.0], [-6.233, -8.311, 0.0], [-6.233, -4.156, 0.0], [-10.389, -12.467, 0.0], [-6.233, -12.467, 0.0], [-10.389, -10.389, 1.603], [-2.078, -6.233, 1.603], [-6.233, -10.389, 1.603], [-6.233, -6.233, 1.603], [-6.233, -2.078, 1.603], [-2.078, -2.078, 1.603], [-8.311, -10.389, 3.206], [-8.311, -6.233, 3.206], [-4.156, -10.389, 3.206], [-4.156, -6.233, 3.206], [-4.156, -2.078, 3.206], [-8.311, -2.078, 3.206], [-8.311, -8.311, 4.554], [-8.311, -4.156, 4.554], [-4.156, -8.311, 4.554], [-4.156, -4.156, 4.554], [-4.156, 0.0, 4.554], [0.0, 0.0, 4.554], [-10.396, -8.309, 5.896], [-2.079, -4.253, 5.865], [-6.228, -8.187, 5.859], [-6.238, -4.164, 5.928], [-10.396, -12.501, 5.927], [-6.223, -12.504, 5.953], [-6.132, -10.246, 7.358], [-10.402, -10.386, 7.472], [-2.127, -2.264, 7.469], [-2.093, -6.271, 7.539], [-6.213, -2.111, 7.559], [-6.231, -6.204, 7.591], [-8.255, -10.501, 8.978], [-4.136, -6.127, 9.165], [-8.348, -6.376, 9.158], [-8.323, -2.155, 9.169], [-4.182, -2.066, 9.224], [-4.106, -10.314, 9.176], [-6.096, -12.45, 9.798], [-8.378, -4.252, 10.383], [-8.181, -8.564, 10.377], [-4.05, -8.203, 10.419], [-4.258, -4.112, 10.617], [-9.692, -12.309, 11.262], [-6.141, -8.08, 11.827], [-10.258, -8.988, 11.825], [-2.136, -4.304, 11.942], [-6.393, -3.941, 11.913], [-6.986, -12.379, 12.482], [-8.565, -6.585, 12.788], [-8.662, -1.926, 12.74], [-4.568, -10.314, 12.855], [-5.857, -2.022, 14.172], [-10.258, -9.388, 14.124], [-4.438, -0.082, 14.232], [-6.064, -7.566, 14.128], [-9.863, -4.737, 14.222], [-3.4, -6.972, 14.34], [-5.901, -12.287, 14.459], [-7.554, -9.842, 14.43], [-2.95, -2.48, 14.567], [-6.946, -4.792, 14.833], [-11.4, -12.042, 14.884], [-7.292, -2.256, 16.152], [-11.486, -9.66, 16.186], [-9.334, -6.039, 16.155], [-7.309, -7.319, 16.18], [-5.254, -8.55, 16.174], [-9.421, -8.452, 16.181], [-5.119, -3.484, 16.2], [-3.096, -4.814, 16.216], [-9.364, -10.984, 16.234], [-5.263, -10.97, 16.326], [-7.302, -12.275, 16.336], [-5.181, -1.043, 16.317], [-9.308, -3.55, 16.272], [-1.06, -1.062, 16.357], [-5.168, -6.097, 16.296], [-8.666, -12.244, 18.307], [-4.493, -9.709, 18.257], [-8.644, -7.245, 18.21], [-4.488, -4.739, 18.232], [-8.6, -2.319, 18.275], [-3.134, -2.286, 18.228], [-11.463, -12.246, 18.304], [-7.328, -9.772, 18.158], [-3.135, -7.253, 18.114], [-7.276, -4.805, 18.268], [-10.136, -9.75, 18.261], [-5.974, -7.364, 18.269], [-1.748, -4.783, 18.274], [-5.994, -2.288, 18.286], [-5.959, -12.255, 18.348], [-9.39, -11.009, 20.289], [-5.226, -8.527, 20.271], [-9.375, -6.04, 20.262], [-5.216, -3.544, 20.268], [-1.064, -1.06, 20.297], [-5.225, -1.043, 20.29], [-5.22, -11.002, 20.298], [-9.381, -8.509, 20.232], [-5.218, -6.033, 20.232], [-9.367, -3.54, 20.285], [-7.311, -12.262, 20.346], [-11.463, -9.763, 20.311], [-7.308, -7.279, 20.3], [-3.14, -4.785, 20.28], [-7.296, -2.296, 20.345], [-3.147, -2.292, 21.727], [-11.475, -12.265, 21.766], [-7.312, -9.769, 21.705], [-3.16, -7.275, 21.674], [-7.3, -4.794, 21.746], [-8.713, -12.266, 22.506], [-4.552, -9.766, 22.492], [-8.707, -7.284, 22.463], [-4.545, -4.785, 22.464], [-8.705, -2.292, 22.487], [-10.107, -9.767, 23.258], [-5.937, -7.284, 23.282], [-1.794, -4.793, 23.254], [-5.936, -2.292, 23.283], [-5.956, -12.258, 23.3], [-10.115, -12.266, 24.676], [-5.944, -9.775, 24.66], [-10.113, -7.283, 24.611], [-5.942, -4.783, 24.658], [-1.797, -2.289, 24.65], [-3.88, -1.044, 24.722], [-3.88, -11.011, 24.713], [-8.031, -8.526, 24.657], [-3.881, -6.036, 24.671], [-8.03, -3.52, 24.654], [-8.036, -11.031, 24.692], [-3.885, -8.535, 24.691], [-8.024, -6.04, 24.668], [-3.873, -3.542, 24.684], [-8.039, -1.049, 24.69], [-3.101, -2.317, 26.681], [-11.514, -12.304, 26.678], [-7.319, -9.755, 26.623], [-3.147, -7.293, 26.643], [-7.356, -4.742, 26.619], [-1.797, -4.797, 26.819], [-5.935, -2.276, 26.837], [-5.965, -12.254, 26.902], [-10.145, -9.786, 26.825], [-5.953, -7.265, 26.923], [-8.762, -12.26, 26.713], [-4.602, -9.736, 26.733], [-8.797, -7.299, 26.627], [-4.528, -4.8, 26.683], [-8.762, -2.293, 26.675]]}}], "notes_on_the_results": {"notes": ["in cell 1 the two interfaces together are rich in the semiconductor's anions, as the search could choose among a face's endings and add atoms; a real contact with fewer to draw on could have another barrier", "at electron barriers under 0.08 eV the Fermi level is inside r²SCAN's own conduction band, whose electrons may hold the barrier up", "in its cell the two crystals have mixed, so the interface isn't abrupt: the barrier there is that of the mixed layer found, and not of the contact's own crystal and face, and the interface energy includes the heat of that reaction, as far as this thin cell and short search let it go", "the search could add or remove atoms at the chemical potentials given, as if from a reservoir, and the interface energy includes what that gained; had the two crystals been their only source, with pure elements left over or the alloy's proportions shifted, the same cells would give −0.40 J/m², or less if those elements reacted in turn", "along (001) this ordered alloy is a stack of pure planes, and the search tried only three of each face's four endings, so which parent compound's layer meets the contact, and a surplus of up to a plane, may come from that limit or from only a slight preference"]}, "run_times": ["structure search with the learned potential PET-MAD (237 atoms): 1,014 s on 16 vCPUs (AMD EPYC).", "r²SCAN relaxation in our DFT code (237 atoms): 896 s on 60 vCPUs (Intel Xeon).", "r²SCAN single point in our DFT code (237 atoms): 2,593 s on 60 vCPUs (Intel Xeon)."]}